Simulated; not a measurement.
{"formula": "Be(BH4)2", "space_group": "C2/c", "property": "relaxed structure and formation energy", "method": {"name": "r²SCAN+rVV10", "program": "dft", "known_error": "On molecular and organic crystals with hydrogen in our tests, none with a Hubbard U, it put 14 formation energies 0.1 eV per atom below their measured enthalpies, and made volumes 5% too small, on average. Its competing phases and elements may have used any of our builds. Put on one zero, their energies agreed within 0.13 meV per atom in nine of ten, but about one magnetic run in fifty ended in another state."}, "notes": ["A learned potential took the relaxation's first steps, and DFT finished it. No distortion of lower symmetry was looked for, except any that an order of spins or orbitals brings, so the crystal may be unstable against one.", "The hull is built from a list of measured and predicted phases of these elements, in the same method. Most of those were relaxed by a learned potential and then loosely by DFT, which in a few left the potential's cell as it was.", "The formation energy leaves out zero-point energy, which matters with so much hydrogen.", "A label such as H1 counts that element's sites, in the structure's order.", "The formation energy is relative to hcp Be, α-rhombohedral B and H₂ molecules.", "The gap in r²SCAN+rVV10 is typically 20 to 30% too narrow, by our tests."], "values": {"formation_energy_eV_per_atom": -0.108, "energy_above_hull_meV_per_atom": 21, "cohesive_energy_eV_per_atom": 3.31, "band_gap_eV": 6.88, "gap_is_direct": false, "least_direct_gap_eV": 7.11, "density_g_per_cm3": 0.74, "volume_Å3_per_atom": 7.85, "magnetic_order": "none", "dimensions_of_bonding": 1, "is_polar": false, "nearest_neighbours_Å": {"B–H": 1.19, "Be–H": 1.58}, "neighbours": {"Be": "6 H (2 at 1.58, 2 at 1.59 and 2 at 1.71 Å)", "B": "4 H at 1.19 to 1.24 Å", "H1": "1 B at 1.22 Å and 1 Be at 1.71 Å", "H2": "1 B at 1.23 Å and 1 Be at 1.58 Å", "H3": "1 B at 1.19 Å", "H4": "1 B at 1.24 Å and 1 Be at 1.59 Å"}, "shortest_distances_of_other_pairs_Å": {"Be–Be": 3.17}, "lowest_mixture_of_other_formulas": [{"formula": "H2", "space_group": "I4/mmm", "share_of_atoms": 0.394, "formation_energy_eV_per_atom": -0.004, "structure_is_from": "the Materials Project"}, {"formula": "BeB12H12", "space_group": "C2/c", "share_of_atoms": 0.379, "formation_energy_eV_per_atom": -0.193, "structure_is_by_analogy": true}, {"formula": "BeH2", "space_group": "Ibam", "share_of_atoms": 0.227, "formation_energy_eV_per_atom": -0.096, "structure_is_from": "the Materials Project"}], "energy_above_that_mixture_meV_per_atom": -12}, "measured": ["Measured on Be(BH4)2 (tetragonal, I41cd): density 0.604 g/cm³ (298 K).", "Measured on BeB2H8 (I41cd): volume 9.59 Å³/atom (diffraction)."], "structure": {"cell": {"a": 10.515, "b": 6.542, "c": 6.269, "beta": 126.82}, "sites": [["Be", "4e", 0, 0.0366, 0.25], ["B", "8f", 0.0895, 0.2052, 0.5749], ["H", "8f", 0.0526, 0.2076, 0.1082], ["H", "8f", 0.1182, 0.131, 0.7802], ["H", "8f", 0.1407, 0.3752, 0.6212], ["H", "8f", 0.1645, 0.0966, 0.5245]], "relaxed_in": "r²SCAN+rVV10", "before_relaxation": {"source": "a calculated one from the Alexandria database", "space_group": "C2/c", "cell": {"a": 10.976, "b": 6.038, "c": 6.344, "beta": 124.7}, "sites": [["Be", "4e", 0, 0.0365, 0.25], ["B", "8f", 0.0875, 0.2158, 0.5649], ["H", "8f", 0.0447, 0.2294, 0.1102], ["H", "8f", 0.1075, 0.1468, 0.7661], ["H", "8f", 0.1439, 0.395, 0.6085], ["H", "8f", 0.1555, 0.0852, 0.5158]]}}, "notes_on_the_results": {"notes": ["Through its 6 H, Be shares edges with 2 B, and corners with 2 B. Through its 4 H, B shares an edge with 1 Be, and a corner with 1 Be.", "The strongest bonds, judged by their lengths, form chains, and the shortest contact between those is H–H at 2.40 Å.", "The crystal lies 21 meV per atom above another structure of this formula, in space group I4_1cd. That structure has a formation energy of −0.129 eV per atom and 8.6 Å³ per atom, and is listed with 88 atoms in its primitive cell. On its own mesh of k-points, that structure's gap is 6.8 eV in r²SCAN+rVV10. The Materials Project or the COD lists a sample in that space group.", "No moments survive from a start with parallel spins.", "The band gap is indirect, from a point near k = (0.13, 0, 0.15) to the zone-boundary point k = (0.5, 0.5, −0.5). The least direct gap lies at a point near k = (0.55, 0.37, −0.5). Here k is in the reciprocal axes of the conventional cell."]}, "run_times": {"relaxation_and_ground_state": ["The learned potential PET-MAD, first guess at the structure, which DFT may not use (22 atoms): 11 s on 4 vCPUs (AMD EPYC).", "r²SCAN+rVV10 single point (22 atoms, 48 k-points, spin-polarised): 5 s on 16 vCPUs (Intel Xeon).", "r²SCAN+rVV10 relaxation, 3 runs (22 atoms): from 7 s (6×6×6 k-mesh, 2 steps) to 14 s (48 k-points, 12 steps) on 16 vCPUs (Intel Xeon), summing to 29 s.", "r²SCAN+rVV10 single point with band energies, 3 runs (22 atoms, 60 k-points): from 4 s (bands at 34 k-points) to 9 s (bands at 117 k-points) on 16 vCPUs (Intel Xeon), summing to 18 s.", "r²SCAN+rVV10 single point with band energies (22 atoms, 60 k-points, bands at 15 k-points): 11 s on 4 vCPUs (Intel Xeon).", "Together these used 15 vCPU-minutes."]}}